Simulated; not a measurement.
{"formula": "LiTaF6", "space_group": "R-3", "property": "band gap under pressure", "method": {"name": "r²SCAN, from cells of slightly less and more volume with the shape and atoms relaxed, at 0 K", "program": "dft", "known_error": "In our tests of r²SCAN on nine mostly stiff crystals without moments, the gap's dE/d ln V was on average 1.0 eV from the measured one and its dE/dP 7 meV per GPa, though a soft crystal's error per GPa can be many times that."}, "notes": ["The slopes leave out spin–orbit coupling, which can change them.", "The remaining notes are on the crystal's structure and ground state.", "The gap of a halide in r²SCAN is typically 25 to 35% too narrow, by our tests.", "With spin–orbit coupling a gap in r²SCAN is usually too narrow, so it needn't be nearer the real one than the gap without."], "caution": "Some of these results are doubtful; see the notes after them.", "structure": {"cell": {"a": 5.205, "c": 13.618}, "sites": [["Li", "3a", 0, 0, 0], ["Ta", "3b", 0, 0, 0.5], ["F", "18f", 0.0088, 0.4023, 0.2475]], "relaxed_in": "r²SCAN", "starting_structure": "a calculated one from the Materials Project"}, "values": {"gap_slope_with_pressure_meV_per_GPa": 60.2, "gap_slope_with_log_volume_eV": -0.57, "least_direct_gap_slope_with_log_volume_eV": -0.57, "hydrostatic_bulk_modulus_GPa": 9.5}, "ground_state": {"method": "r²SCAN", "program": "dft", "energy_above_hull_meV_per_atom": 0, "band_gap_eV": 7.12, "band_gap_with_spin_orbit_eV": 6.97, "magnetic_order": "none"}, "notes_on_the_results": {"notes": ["With 2% less and more volume (steps of 0.02 in ln V), and the shape and atoms relaxed, the pressure changes by +0.21 and −0.17 GPa, which is a bulk modulus of 9.5 GPa. Each 1% of volume changes a by 0.51% and c by −0.02%.", "The r²SCAN gap changes by +11 meV when squeezed and by −12 meV when stretched, so dE/d ln V is −0.57 eV and dE/dP is 60.2 meV per GPa.", "The least direct gap changes by +8 meV when squeezed and by −14 meV when stretched, so its dE/d ln V is −0.57 eV and its dE/dP is 59.9 meV per GPa. The two sides differ, so that slope is rough.", "A slope of under 1 eV in the volume is within the method's error, so even its sign is unsure."]}, "run_times": {"this_property": ["r²SCAN relaxation in a fixed cell, 5 runs (8 atoms, 7×7×7 k-mesh): from 5 s (1 step) to 8 s (3 steps) on 16 vCPUs (AMD EPYC), summing to 33 s.", "r²SCAN single point with band energies, 3 runs (8 atoms, 98 k-points): from 6 s (bands at 43 k-points) to 7 s (bands at 42 k-points) on 4 vCPUs (AMD EPYC), summing to 19 s.", "Together these used 10 vCPU-minutes."]}}